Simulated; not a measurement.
{"formula": "Ru2MnGa", "space_group": "Fm-3m", "property": "relaxed structure and ground state", "method": {"name": "MS2", "program": "VASP 6.6.1", "in_general": "The crystal is relaxed with density functional theory in VASP, a plane-wave PAW code, using MS2, a meta-GGA functional, with spin. DFT starts from a learned potential's guess (PET-MAD or PET-OMat) where that lies near the starting structure, and from the starting structure too where the guess goes far. A few collinear magnetic orders are tried wherever a moment survives, and the relaxation keeps the starting symmetry unless such an order lowers it. All this is at 0 K, for perfectly ordered crystals, without zero-point energy, spin–orbit coupling, a Hubbard U or long-range dispersion forces. VASP gives the energies, forces and stresses, and our own optimiser moves the atoms and the cell, with the stress corrected for the finite cutoff. In our tests, runs on one structure settled in states up to 0.17 eV per atom apart, and volumes were up to 8% too small.", "caveats": ["In our tests on magnetic metals, MS2's runs in VASP on one structure settled in states up to 0.17 eV per atom apart."]}, "structure": {"cell": {"a": 5.913}, "sites": [["Ru", "8c", 0.25, 0.25, 0.25], ["Mn", "4a", 0, 0, 0], ["Ga", "4b", 0.5, 0.5, 0.5]], "relaxed_in": "MS2", "starting_structure": "a calculated one from the Materials Cloud three-dimensional crystals database, as copied in the data set Massive Atomic Diversity", "before_relaxation": {"space_group": "Fm-3m", "cell": {"a": 5.913}, "sites": [["Ru", "8c", 0.25, 0.25, 0.25], ["Mn", "4a", 0, 0, 0], ["Ga", "4b", 0.5, 0.5, 0.5]]}}, "values": {"volume_Å3_per_atom": 12.92, "density_g_per_cm3": 10.5, "formation_energy_eV_per_atom": -0.39, "band_gap_eV": 0.0, "magnetic_order": "antiferromagnetic", "net_spin_moment_μB_per_formula_unit": 0.0, "largest_atomic_spin_moment_μB": 2.17}, "notes_on_the_results": {"notes": ["Relaxed Ru₂MnGa: space group Fm-3m, 4 atoms in the primitive cell, 12.92 Å³ per atom, 10.50 g/cm³", "Neighbours: Ru has 4 Mn at 2.56 Å, 4 Ga at 2.56 Å and 6 Ru at 2.96 Å. Mn has 8 Ru at 2.56 Å and 6 Ga at 2.96 Å. Ga has 8 Ru at 2.56 Å and 6 Mn at 2.96 Å.", "Formation energy: −0.390 eV per atom, from hcp Ru (space group P6_3/mmc), antiferromagnetic distorted δ-Mn (space group I4/mmm, not its usual form) and α-Ga (space group Cmce).", "Magnetism: antiferromagnetic, with no net moment. Spins are opposed in half of the Mn–Mn pairs at 4.18 Å and in all at 5.91 Å. The spins form alternating (111) layers, 3.4 Å apart. The moments within atomic spheres, whose radii are about 0.4 of each atom's shortest bond and so grow with it, are Mn ±2.17 μB.", "This is the lowest state found from eight collinear starts. On the structure relaxed from parallel spins, rougher runs with fewer k-points give the states these energies in meV per Mn, by the share of Mn–Mn pairs that are opposed: this order (half at 4.18 Å and all at 5.91 Å), −23; 2/3 at 4.18 Å and 1/3 at 5.91 Å, −21; 2/3 at 4.18 Å and none at 5.91 Å, −17.7; parallel, 0. With each relaxed and with the full k-points, this state lies 22 meV per Mn below parallel spins. The list leaves out the state without moments, which lies at +1516.", "Band gap (MS2): none, as the valence and conduction bands overlap, by at least 0.36 eV. The density of states at the Fermi level, averaged over about 0.1 eV, is 0.29 per eV per atom."]}, "run_times": {"this_calculation": ["VASP, MS2 single point, 11 runs (light settings): from 79 s (4 atoms, 432 k-points) to 11 min (8 atoms, 256 k-points, spin-polarised) on 4 vCPUs (AMD EPYC), summing to 63 min.", "VASP, MS2 single point, 2 runs (spin-polarised): 9.4 min (16 atoms, 128 k-points, light settings) and 18 min (8 atoms, 1,372 k-points) on 16 vCPUs (AMD EPYC).", "The learned potential PET-OMat, finite-difference Hessian to precondition DFT's relaxation, 3 runs: from 7 s (4 atoms) to 10 s (8 atoms) on 4 vCPUs (AMD EPYC), summing to 25 s.", "VASP, MS2 relaxation, 3 runs (4 atoms, spin-polarised, 3 steps): from 3.8 min (7×7×7 k-mesh) to 12 min (13×13×13 k-mesh) on 16 vCPUs (AMD EPYC), summing to 25 min.", "VASP, MS2 relaxation (8 atoms, 1,372 k-points, spin-polarised, 3 steps): 20 min on 32 vCPUs (AMD EPYC).", "VASP, MS2 single point with band energies (8 atoms, 1,372 k-points, bands at 550 k-points, spin-polarised): 66 min on 16 vCPUs (Intel Xeon).", "Together these used 46 vCPU-hours."]}}